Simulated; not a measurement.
{"material": "Hf0.5Zr0.5O2 with Te on 3.12% of the cation sites, stress-free", "series": ["Hf0.5Zr0.5O2 with 1 X on cation sites, in a cell of 32 formula units, stress-free: the element X changes", "Fluorite oxides with 1 Te on cation sites, in a cell of 32 formula units, stress-free: the host changes", "Hf0.5Zr0.5O2 with n Te on cation sites, in a cell of 32 formula units, stress-free: the number n changes"], "method": "Plane-wave PAW DFT in our DFT code, with static nuclei, in a neutral periodic cell of 32 formula units, Zr16Hf15TeO64. Structures were searched with the learned potential PET-MAD, which also proposed the steps, and relaxed on r²SCAN+rVV10's forces at the k-point (¼, ¼, ¼). Values in r²SCAN, PBEsol and LDA are each relaxed again in that functional, on its own lattice, and HSE06's are single points on the r²SCAN+rVV10 structures. Energies, gaps and charges are taken on four k-points that include Γ, after a search for lower electronic states, which also tries spin in the main method, and in the others if the gap is narrow. A gap is between the last filled and the first empty level there, a defect's included. The smooth cutoff is centred at 570 eV, or 510 eV in HSE06. The cell's edges are free and its angles held, but for the monoclinic phase's own. The polar phase's long axis is a, its polar and spacer layers alternate along b, and its polar axis is c. Space groups are those of the pure oxides. Each phase was tested for a plateau by relaxing its atoms further, towards 0.001 eV/Å, and then its cell if they moved, and any fall of over 0.5 meV per formula unit was kept. The cations are in one fixed quasi-random arrangement. Coordinations are Hoppe's effective ones, with their weighted bond lengths. The search for the tetragonal phase leans against forms in which Hf and Zr lose their eighth bond, and of two searches for a sevenfold phase, one that keeps it whole is preferred to one that half collapses. Two cells' levels are lined up by the mean electrostatic potential at their O atoms. There is no vibrational, surface or interface energy.", "known_errors": ["The checks against measurements give mean differences, for r²SCAN+rVV10 unless another method is named. Our marks were set beforehand. A value's is in brackets, and changes between compositions or stresses have to be within 50% of their size, with 80% going the right way.", "The polar phase's lattice constants, against measured ones of HfO2 with Ce, Y or Zr and of ZrO2: 0.6% off on 16 values (mark 1%). This met our marks.", "The HSE06 gap, against a film of Hf0.5Zr0.5O2: 6% too high on 1 value (mark 10%). This met our marks.", "The tetragonal phase's energy over the monoclinic's at 0 K, against the heats of that change in hot HfO2 and ZrO2: 28% too high on 2 values (mark 30%); the change is 98% off. This missed our marks.", "Whether the dopants with which one lab found a high remanent polarisation (Y, La, Sr, Ba, Nd, Sm and Er) favour polar over monoclinic HfO2, at 6.25%, more than those with a low one (Al, Ga, In, Mg, Co and Ni): 42 of 42 pairs go the right way. This met our marks. The order within either group wasn't tested.", "Which way HfO2's phases move with more Y, Sr, Ba, Mg or Ce, against experiment: 5 of 6 go the right way. This met our marks. The wrong one is Mg's.", "Other dopants weren't checked, nor the effects of vacancies or strain.", "VASP's r²SCAN+rVV10 differs by 6% on 23 energies (of 36 meV per formula unit on average).", "In undoped crystals, on 33 energies (of 47 meV per formula unit on average), the differences from the RPA are 6% for r²SCAN+rVV10, 33% for r²SCAN, 13% for PBEsol, 35% for LDA and 50% for HSE06.", "A doped cell's stress-free phases are searched twice, the second time harder. So a lower form may remain.", "Another quasi-random arrangement of the dopants changed 84 energies between phases by 24% on average, and 28 meV per formula unit at most."], "doubts": ["Some of these results are doubtful; see the notes after them."], "energy_over_the_polar_phase_meV_per_formula_unit": {"monoclinic (P2₁/c)": {"r²SCAN+rVV10": -39.4, "r²SCAN": -56.9, "PBEsol": -57.1, "LDA": -44.8, "HSE06": -68.6, "methods_agree_on_the_sign": "yes"}, "antipolar orthorhombic (Pbca)": {"r²SCAN+rVV10": -11.6, "r²SCAN": -8.1, "PBEsol": -10.5, "LDA": -12.5, "HSE06": -5.8, "methods_agree_on_the_sign": "yes"}, "tetragonal (P4₂/nmc)": {"r²SCAN+rVV10": 61.6, "r²SCAN": 62.7, "PBEsol": 56.5, "LDA": 45.4, "HSE06": 61.0, "methods_agree_on_the_sign": "yes"}, "non-polar orthorhombic (Pbcn)": {"r²SCAN+rVV10": 91.3, "r²SCAN": 50.9, "PBEsol": 86.5, "HSE06": 26.0, "methods_agree_on_the_sign": "yes among these, but there is no value in LDA"}}, "lowest_of_these": {"r²SCAN+rVV10": "monoclinic", "r²SCAN": "monoclinic", "PBEsol": "monoclinic", "LDA": "monoclinic", "HSE06": "monoclinic"}, "changes": {"from": "Hf0.5Zr0.5O2, stress-free", "the monoclinic (P2₁/c) phase's energy over the polar phase's, in meV per formula unit": {"r²SCAN+rVV10": -0.5, "r²SCAN": -1.2, "PBEsol": -0.7, "LDA": -0.6, "HSE06": -3.0, "methods_agree_on_the_sign": "too close to tell"}, "the antipolar orthorhombic (Pbca) phase's energy over the polar phase's, in meV per formula unit": {"r²SCAN+rVV10": 5.2, "r²SCAN": 4.9, "PBEsol": 3.5, "LDA": 3.4, "HSE06": 4.7, "methods_agree_on_the_sign": "yes"}, "the tetragonal (P4₂/nmc) phase's energy over the polar phase's, in meV per formula unit": {"r²SCAN+rVV10": 7.7, "r²SCAN": 6.3, "PBEsol": 6.0, "LDA": 6.2, "HSE06": 6.8, "methods_agree_on_the_sign": "yes"}, "the non-polar orthorhombic (Pbcn) phase's energy over the polar phase's, in meV per formula unit": {"r²SCAN+rVV10": 3.0, "r²SCAN": 4.4, "PBEsol": 1.0, "HSE06": 6.5, "methods_agree_on_the_sign": "too close to tell among these, but there is no value in LDA"}, "the polar phase's gap, in eV": {"r²SCAN+rVV10": -0.93, "r²SCAN": -0.89, "PBEsol": -0.76, "LDA": -0.81, "HSE06": -1.17, "methods_agree_on_the_sign": "yes"}, "the polar phase's last filled and first empty levels, in eV": {"HSE06": [1.1, -0.07]}}, "phases": {"polar orthorhombic (Pca2₁)": {"search": "PET-MAD relaxed 51 starts, of which 51 kept this phase, and r²SCAN+rVV10 refined 2.", "r²SCAN+rVV10": {"a_b_c_A": [5.263, 5.048, 5.069], "volume_per_cation_site_A3": 33.67, "by_element": {"Te": {"coordination": 4.7, "bond_A": 2.067, "bader_charge_e": 2.49}, "Hf": {"coordination": 6.8, "bond_A": 2.134, "bader_charge_e": 2.73}, "Zr": {"coordination": 6.8, "bond_A": 2.147, "bader_charge_e": 2.69}, "O": {"coordination": 3.4, "bond_A": 2.138, "bader_charge_e": -1.35}}, "mean_anion_shifts_from_fluorite_A": {"tetragonal_along_a": 0.356, "polar_along_c": 0.284, "antipolar_along_c": 0.29}, "rms_shift_from_the_pure_phase_A": 0.06}, "r²SCAN": {"a_b_c_A": [5.279, 5.06, 5.085]}, "PBEsol": {"a_b_c_A": [5.254, 5.042, 5.063]}, "LDA": {"a_b_c_A": [5.209, 5.005, 5.02]}, "gap_eV": {"r²SCAN+rVV10": 3.65, "r²SCAN": 3.69, "PBEsol": 3.27, "LDA": 3.24, "HSE06": 4.55}}, "monoclinic (P2₁/c)": {"search": "PET-MAD relaxed 51 starts, of which 51 kept this phase, and r²SCAN+rVV10 refined 2.", "r²SCAN+rVV10": {"a_b_c_A": [5.295, 5.122, 5.21], "angles_deg": [90.0, 90.0, 99.2], "volume_per_cation_site_A3": 34.88, "by_element": {"Te": {"coordination": 4.1, "bond_A": 2.033, "bader_charge_e": 2.5}, "Hf": {"coordination": 6.7, "bond_A": 2.129, "bader_charge_e": 2.72}, "Zr": {"coordination": 6.7, "bond_A": 2.141, "bader_charge_e": 2.69}, "O": {"coordination": 3.4, "bond_A": 2.135, "bader_charge_e": -1.35}}}, "r²SCAN": {"a_b_c_A": [5.328, 5.145, 5.207], "angles_deg": [90.0, 90.0, 99.4]}, "PBEsol": {"a_b_c_A": [5.299, 5.123, 5.197], "angles_deg": [90.0, 90.0, 99.6]}, "LDA": {"a_b_c_A": [5.246, 5.079, 5.164], "angles_deg": [90.0, 90.0, 99.5]}, "gap_eV": {"r²SCAN+rVV10": 3.53, "r²SCAN": 3.61, "PBEsol": 3.13, "LDA": 3.05, "HSE06": 4.44}, "last_filled_and_first_empty_levels'_shifts_from_the_polar_phase_eV": {"HSE06": [-0.08, -0.19]}}, "antipolar orthorhombic (Pbca)": {"search": "PET-MAD relaxed 51 starts, of which 51 kept this phase, and r²SCAN+rVV10 refined 2.", "r²SCAN+rVV10": {"a_b_c_A": [5.249, 5.022, 5.076], "volume_per_cation_site_A3": 33.45, "by_element": {"Te": {"coordination": 4.7, "bond_A": 2.087, "bader_charge_e": 2.48}, "Hf": {"coordination": 6.9, "bond_A": 2.137, "bader_charge_e": 2.73}, "Zr": {"coordination": 6.8, "bond_A": 2.149, "bader_charge_e": 2.69}, "O": {"coordination": 3.4, "bond_A": 2.14, "bader_charge_e": -1.35}}}, "r²SCAN": {"a_b_c_A": [5.258, 5.037, 5.091]}, "PBEsol": {"a_b_c_A": [5.241, 5.016, 5.069]}, "LDA": {"a_b_c_A": [5.201, 4.977, 5.026]}, "gap_eV": {"r²SCAN+rVV10": 3.45, "r²SCAN": 3.49, "PBEsol": 3.06, "LDA": 3.02, "HSE06": 4.35}, "last_filled_and_first_empty_levels'_shifts_from_the_polar_phase_eV": {"HSE06": [0.04, -0.16]}}, "tetragonal (P4₂/nmc)": {"search": "PET-MAD relaxed 59 starts, of which 59 kept this phase, and r²SCAN+rVV10 refined 4.", "r²SCAN+rVV10": {"a_b_c_A": [5.202, 5.077, 5.078], "volume_per_cation_site_A3": 33.53, "by_element": {"Te": {"coordination": 4.7, "bond_A": 2.073, "bader_charge_e": 2.51}, "Hf": {"coordination": 6.5, "bond_A": 2.137, "bader_charge_e": 2.74}, "Zr": {"coordination": 6.6, "bond_A": 2.15, "bader_charge_e": 2.7}, "O": {"coordination": 3.3, "bond_A": 2.142, "bader_charge_e": -1.35}}, "rms_shift_from_the_pure_phase_A": 0.1, "share_of_Hf_and_Zr_with_eight_bonds_of_those_that_vacancies_allow": 0.97}, "r²SCAN": {"a_b_c_A": [5.231, 5.09, 5.091]}, "PBEsol": {"a_b_c_A": [5.183, 5.068, 5.069]}, "LDA": {"a_b_c_A": [5.113, 5.026, 5.027]}, "gap_eV": {"r²SCAN+rVV10": 3.87, "r²SCAN": 3.95, "PBEsol": 3.4, "LDA": 3.27, "HSE06": 4.79}, "last_filled_and_first_empty_levels'_shifts_from_the_polar_phase_eV": {"HSE06": [-0.07, 0.17]}}, "non-polar orthorhombic (Pbcn)": {"search": "PET-MAD relaxed 51 starts, of which 51 kept this phase, and r²SCAN+rVV10 refined 4.", "r²SCAN+rVV10": {"a_b_c_A": [5.675, 4.972, 5.206], "volume_per_cation_site_A3": 36.71, "by_element": {"Te": {"coordination": 4.9, "bond_A": 2.086, "bader_charge_e": 2.5}, "Hf": {"coordination": 5.8, "bond_A": 2.082, "bader_charge_e": 2.74}, "Zr": {"coordination": 5.8, "bond_A": 2.098, "bader_charge_e": 2.7}, "O": {"coordination": 2.9, "bond_A": 2.09, "bader_charge_e": -1.36}}}, "r²SCAN": {"a_b_c_A": [5.73, 4.96, 5.235]}, "PBEsol": {"a_b_c_A": [5.7, 4.955, 5.208]}, "gap_eV": {"r²SCAN+rVV10": 3.73, "r²SCAN": 3.65, "PBEsol": 3.22, "HSE06": 4.61}, "last_filled_and_first_empty_levels'_shifts_from_the_polar_phase_eV": {"HSE06": [0.01, 0.07]}}}, "r²SCAN+rVV10_structure_of_the_polar_phase": {"cell_A": [[10.527, 0.0, 0.0], [0.0, 10.095, 0.0], [0.0, 0.0, 10.139]], "fractional_positions": {"Te": "0.0217 0.9920 0.0078", "Hf": "0.0154 0.0108 0.4987; 0.9829 0.2406 0.7514; 0.0154 0.5075 0.5018; 0.9803 0.7354 0.2528; 0.2660 0.2438 0.4993; 0.2655 0.7423 0.5002; 0.4842 0.2432 0.2496; 0.4845 0.2424 0.7499; 0.5166 0.5089 0.9988; 0.5157 0.5094 0.5006; 0.4832 0.7413 0.2508; 0.7332 0.0124 0.7489; 0.7641 0.2415 0.9992; 0.7670 0.2422 0.4994; 0.7628 0.7402 0.0020", "Zr": "0.9832 0.2413 0.2480; 0.0151 0.5099 0.9990; 0.9853 0.7415 0.7475; 0.2392 0.0109 0.2522; 0.2344 0.0157 0.7466; 0.2661 0.2427 0.9969; 0.2335 0.5080 0.2505; 0.2344 0.5082 0.7496; 0.2680 0.7368 0.0007; 0.5158 0.0090 0.9993; 0.5162 0.0101 0.4996; 0.4841 0.7430 0.7492; 0.7335 0.0096 0.2488; 0.7326 0.5073 0.2506; 0.7345 0.5085 0.7492; 0.7656 0.7439 0.5011", "O": "0.1367 0.1431 0.1260; 0.1165 0.1446 0.3737; 0.1320 0.1452 0.6188; 0.1306 0.1631 0.8633; 0.0652 0.4111 0.1815; 0.1823 0.4112 0.4332; 0.0647 0.4119 0.6824; 0.1868 0.4181 0.9363; 0.1316 0.6469 0.1274; 0.1143 0.6444 0.3771; 0.1337 0.6457 0.6245; 0.1181 0.6472 0.8744; 0.0645 0.9081 0.1780; 0.1823 0.9102 0.4304; 0.0646 0.9138 0.6835; 0.1857 0.9136 0.9357; 0.3852 0.1072 0.1257; 0.3670 0.1089 0.3754; 0.3832 0.1089 0.6241; 0.3698 0.1043 0.8744; 0.3163 0.3399 0.1836; 0.4329 0.3424 0.4301; 0.3156 0.3397 0.6796; 0.4339 0.3416 0.9283; 0.3839 0.6058 0.1246; 0.3654 0.6079 0.3754; 0.3833 0.6072 0.6238; 0.3688 0.6047 0.8746; 0.3159 0.8396 0.1818; 0.4324 0.8418 0.4297; 0.3148 0.8415 0.6799; 0.4331 0.8392 0.9313; 0.6313 0.1469 0.1247; 0.6166 0.1471 0.3749; 0.6337 0.1481 0.6253; 0.6131 0.1451 0.8750; 0.5646 0.4110 0.1790; 0.6820 0.4109 0.4317; 0.5643 0.4117 0.6805; 0.6827 0.4109 0.9304; 0.6318 0.6452 0.1258; 0.6142 0.6458 0.3761; 0.6335 0.6450 0.6255; 0.6160 0.6460 0.8768; 0.5658 0.9096 0.1823; 0.6840 0.9128 0.4337; 0.5650 0.9132 0.6819; 0.6879 0.9116 0.9316; 0.8767 0.1065 0.1270; 0.8671 0.1058 0.3759; 0.8834 0.1059 0.6225; 0.8541 0.1208 0.8646; 0.8149 0.3407 0.1798; 0.9324 0.3414 0.4292; 0.8171 0.3431 0.6757; 0.9340 0.3417 0.9309; 0.8814 0.6048 0.1263; 0.8661 0.6060 0.3760; 0.8845 0.6074 0.6243; 0.8648 0.6081 0.8750; 0.8156 0.8379 0.1831; 0.9342 0.8408 0.4300; 0.8165 0.8417 0.6842; 0.9388 0.8278 0.9430"}}, "notes_on_the_results": {"doubts": ["In LDA, the Pbcn phase relaxed to a structure nearer to the polar phase. It ended 0.05 Å rms from the pure polar phase, with 0 atoms over 0.7 Å from its sites, and 2% of the way to another variant of it."]}, "run_times": ["one phase's search with PET-MAD, and its r²SCAN+rVV10 relaxations in our DFT code, 10 runs (96 atoms): 113 to 661 s each on 8 vCPUs (AMD EPYC).", "tighter r²SCAN+rVV10 relaxations of the phases in our DFT code, 5 runs (96 atoms): 46 to 294 s each on 8 vCPUs (AMD EPYC, Intel Xeon).", "r²SCAN+rVV10 single points in our DFT code, with a search for lower electronic states and Bader charges (96 atoms): 1,052 s on 16 vCPUs (AMD EPYC).", "the phases, bands and saddle relaxed again in r²SCAN, in our DFT code, with steps from PET-MAD (96 atoms): 1,391 s on 8 vCPUs (AMD EPYC).", "tighter r²SCAN relaxations of the phases in our DFT code (96 atoms): 293 s on 8 vCPUs (Intel Xeon).", "r²SCAN single points in our DFT code, with a search for lower electronic states (96 atoms): 384 s on 16 vCPUs (AMD EPYC).", "the phases, bands and saddle relaxed again in PBEsol, in our DFT code, with steps from PET-MAD (96 atoms): 1,489 s on 8 vCPUs (AMD EPYC).", "tighter PBEsol relaxations of the phases in our DFT code (96 atoms): 213 s on 8 vCPUs (AMD EPYC).", "PBEsol single points in our DFT code, with a search for lower electronic states (96 atoms): 83 s on 16 vCPUs (AMD EPYC).", "the phases, bands and saddle relaxed again in LDA, in our DFT code, with steps from PET-MAD (96 atoms): 2,041 s on 8 vCPUs (AMD EPYC).", "tighter LDA relaxations of the phases in our DFT code (96 atoms): 266 s on 8 vCPUs (Intel Xeon).", "LDA single points in our DFT code, with a search for lower electronic states (96 atoms): 116 s on 16 vCPUs (Intel Xeon).", "HSE06 single points in our DFT code, with a search for lower electronic states (96 atoms): 73 s on one H200.", "r²SCAN+rVV10 single points in our DFT code, with a search for lower electronic states (96 atoms): 114 s on 16 vCPUs (AMD EPYC).", "HSE06 single points in our DFT code, with a search for lower electronic states (96 atoms): 92 s on one H100."]}